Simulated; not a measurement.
{"material": "amorphous Ge₃₄Se₆₆", "family": "chalcogenide glasses", "design": {"Ge": 34, "As": 0, "Sb": 0, "Si": 0, "Ga": 0, "chalcogens": {"Se": 100}}, "nominal_atomic_percent": {"Ge": 34, "Se": 66.0}, "method": "A learned potential (a NEP fitted to r²SCAN-D3) cooled 16 melts of about 400 atoms from 1400 K at 0.5 K/ps in LAMMPS. The melts were cooled under 0.1 GPa, which was then released. The densities and neighbours are the potential's, at 300 K, over the 16 that stayed amorphous. The mean coordination counts an atom's neighbours, which lie within 1.18 times the sum of the covalent radii. The neighbours are counted in the same way. The rest are means over small cells, which the potential quenched faster. r²SCAN-D3 in the DFT code relaxed the atoms without spin, in a cell whose volume the potential had set, and HSE06 was run on the result. A gap lies between a cell's highest filled and lowest empty levels at Γ. The gap without tail states leaves about four orbitals per hundred atoms out of each band. The formation energy is from the elements' crystals, with no correction. The quench is many orders of magnitude faster than any real melt's, and the glass has no hydrogen or pores, so a deposited film may be denser or lighter. This composition may crystallise or unmix when it is really melted. In tests r²SCAN-D3 lowered the potential's resting cells by 20 to 75 meV/atom, so the potential's structures are approximate.", "check_against_measurements": {"summary": "This method's density was compared with 44 bulk chalcogenide glasses. It was 5% low on average and 12% low at worst, and a change between any two was off by 4.4% (root mean square). Between like glasses of one series it did no better than keeping the volume of an atom constant. The error follows the composition, for a reason that is unchecked. Ge–As–Se glasses with at most 25% Ge and at least 60% Se were 6 to 10% too light and GeS₂ 12%, while selenides with 33 to 40% Ge were within 2%, glasses with Ga within about 3%, and tellurides 0 to 5% too light. The number density is the same quantity over the known mean mass, so it has the same errors. No deposited film was compared, and nor was any gap, formation energy or coordination number.", "properties": {"density": {"bar": "met", "least_change_taken_as_resolved": "13%"}, "number density": {"bar": "met", "least_change_taken_as_resolved": "13%"}}}, "density_g_per_cm3": {"mean": 3.974, "standard_error": 0.012}, "atoms_per_nm3": {"mean": 31.156, "standard_error": 0.092}, "mean_coordination": {"mean": 2.688, "standard_error": 0.002}, "formation_energy_ev_per_atom": {"mean": -0.182, "standard_error": 0.005}, "r2scan_gap_ev": {"mean": 0.995, "standard_error": 0.185}, "r2scan_gap_without_tail_states_ev": {"mean": 1.784, "standard_error": 0.059}, "hse06_gap_ev": {"mean": 1.469, "standard_error": 0.208}, "hse06_gap_without_tail_states_ev": {"mean": 2.329, "standard_error": 0.066}, "each_glass_density_g_per_cm3": [4.037, 3.941, 3.961, 3.921, 3.998, 3.999, 4.006, 3.995, 4.004, 3.883, 4.035, 4.0, 3.984, 3.989, 3.948, 3.886], "neighbours": {"Ge": {"Ge": {"number": 0.052, "distance_angstrom": 2.55}, "Se": {"number": 3.859, "distance_angstrom": 2.402}}, "Se": {"Ge": {"number": 1.988, "distance_angstrom": 2.402}, "Se": {"number": 0.07, "distance_angstrom": 2.377}}}, "small_cells": {"asked": 6, "relaxed": 6, "with_hse06": 6, "whose_relaxation_ended_early": 0, "with_crystalline_order": 0}, "run_times": ["a learned potential's quench at 0.5 K/ps in LAMMPS, 4 melts to a run, 4 runs (400 atoms): 6,774 to 6,803 s each on 4 vCPUs (AMD EPYC).", "a learned potential's quench of 6 small cells in LAMMPS (80 atoms): 229 s on 4 vCPUs (AMD EPYC).", "r²SCAN-D3 relaxation, 6 runs (79 to 80 atoms): 185 to 613 s each on 16 vCPUs (AMD EPYC).", "r²SCAN-D3 single point, 6 runs (79 to 80 atoms): 13 to 25 s each on 16 vCPUs (AMD EPYC, Intel Xeon).", "HSE06 single point, 6 runs (79 to 80 atoms): 43 to 56 s each on 16 vCPUs (AMD EPYC, Intel Xeon)."]}